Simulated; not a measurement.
{"material": "ZrO2 with Sn on 3.12% of the cation sites and uncompensated vacancies on 1.56% of the O sites, stress-free", "wanted": "its permittivity, stiffness and piezoelectric constants", "series": ["ZrO2 with 1 Sn on cation sites and n uncompensated anion vacancies, in a cell of 32 formula units, stress-free: the number n changes", "ZrO2 with 1 X on cation sites and 1 uncompensated anion vacancy, in a cell of 32 formula units, stress-free: the element X changes", "ZrO2 with n Sn on cation sites and 1 uncompensated anion vacancy, in a cell of 32 formula units, stress-free: the number n changes"], "method": "Plane-wave PAW DFT in our DFT code, at 0 K, in a neutral periodic cell of 32 formula units, Zr31SnO63, with a smooth cutoff centred at 570 eV (510 in HSE06). Structures were searched with the learned potential PET-MAD, and relaxed on the forces of r²SCAN+rVV10. The cations are in one fixed quasi-random arrangement. Vacancies and guest anions are on the lowest sites that a search of each stress-free phase found. The search for the tetragonal phase leans against forms in which Hf and Zr lose their eighth bond, so such a form can lie lower. The cell's edges are relaxed and its angles held, but for the monoclinic one. Values in r²SCAN, PBEsol, LDA and HSE06 are each relaxed again in that functional, on its own lattice. Gaps are between the last filled and the first empty level on four k-points that include Γ, after a search for lower electronic states. Optical permittivities and Born charges are by perturbation theory, on k-points that our DFT code refines. The ions' harmonic response, the stiffness and the Berry phases are by finite differences on the k-point (¼, ¼, ¼), and in HSE06 on those four points.", "definitions": "Permittivities are relative and at fixed strain, stiffnesses are at fixed field, and piezoelectric constants are the proper ones. All are those of one domain, with no part from moving walls, hopping defects or a change of phase. Axes 1, 2 and 3 are x, y and z, which lie along or near each cell's a, b and c. In the polar phase a is the long axis, and c points along the polarisation as counted from the fluorite structure. The tetragonal phase has a cell like the fluorite's, and its fourfold axis is that of its largest shift, which is usually a. d33f is along c, with the plane across it clamped. A mean is a third of the trace. The effective polar frequency is that at which one vibration with all the Born charges' strength would give the ions' part of the permittivity. The shifts are means along axis 3, for a field or a strain along it, and linearity is tested only there. Coordinations are Hoppe's effective ones.", "known_errors": ["Mean errors of r²SCAN+rVV10 against measurements at room temperature, with marks that were set beforehand: monoclinic and polar fluorites' static permittivity, 17% on 4 values (mark 25%); bulk yttria-stabilised zirconia's static permittivity, 21% on 4 values (mark 20%) and 44% on 1 change with doping, which misses; doped tetragonal and cubic films' static permittivity, 41% on 6 values (mark 25%), which misses; yttria-stabilised zirconia's optical permittivity, 9% on 1 value (mark 10%).", "For HfO2 and its alloys alone, the sizes were off by these amounts: static permittivity −31 to +145% (8 values).", "For ZrO2 and its alloys alone, the sizes were off by these amounts: static permittivity −11 to +27% (6 values); optical permittivity +9% (1 value).", "Laboratories differ by up to about half on these permittivities. Stiffnesses, piezoelectric constants, strained films and uncompensated vacancies weren't checked against measurements.", "Against denser k-meshes, in one or two doped cells, the semilocal permittivities, stiffnesses and e33 moved by 0.2% at most, and the shears' e by under 2%, but the one k-point splits tetragonal HfO2's two equal principal values by up to 6%.", "In 16 polar cells VASP, along our DFT code's patterns of shifts, differed on average by 2.9% in the ions' part of ε33, 3.7% in e33 and 0.6% in C33.", "In 3 doped hafnias, the standard deviation between two or three quasi-random arrangements was 0 to 2% in the monoclinic phase's mean static permittivity, 1 to 5% in the polar one's, 18 to 39% in the tetragonal one's and 7 to 43% in e33.", "In 5 doped zirconias, the standard deviation between two or three quasi-random arrangements was 0 to 1% in the monoclinic phase's mean static permittivity, 1 to 10% in the polar one's, 2 to 7% in the tetragonal one's and 3 to 32% in e33."], "phases": {"polar orthorhombic (Pca2₁)": {"mean_static_permittivity": {"r²SCAN+rVV10": 25.6, "r²SCAN": 26.4, "PBEsol": 26.9, "LDA": 25.2, "HSE06": 25.4}, "static_permittivity_11_22_33": {"r²SCAN+rVV10": [21.8, 26.9, 28.0], "r²SCAN": [22.3, 28.0, 28.8], "PBEsol": [23.2, 28.9, 28.8], "LDA": [21.8, 26.9, 26.9], "HSE06": [21.6, 26.9, 27.6]}, "mean_optical_permittivity": {"r²SCAN+rVV10": 5.15, "r²SCAN": 5.12, "PBEsol": 5.63, "LDA": 5.61, "HSE06": 4.77}, "e33_C_per_m2": {"r²SCAN+rVV10": -1.5, "r²SCAN": -1.29, "PBEsol": -1.41, "LDA": -1.67, "HSE06": -1.19}, "e31_C_per_m2": {"r²SCAN+rVV10": -1.73, "r²SCAN": -1.96, "PBEsol": -1.58, "LDA": -1.24, "HSE06": -2.0}, "e32_C_per_m2": {"r²SCAN+rVV10": -2.04, "r²SCAN": -1.99, "PBEsol": -1.91, "LDA": -1.86, "HSE06": -1.86}, "e15_C_per_m2": {"r²SCAN+rVV10": -0.28, "r²SCAN": -0.34, "PBEsol": -0.28, "LDA": -0.2, "HSE06": -0.36}, "e24_C_per_m2": {"r²SCAN+rVV10": 0.73, "r²SCAN": 0.73, "PBEsol": 0.77, "LDA": 0.77, "HSE06": 0.65}, "d33_pm_per_V": {"r²SCAN+rVV10": -2.1, "r²SCAN": -1.2, "PBEsol": -2.0, "LDA": -3.1, "HSE06": -1.0}, "d31_pm_per_V": {"r²SCAN+rVV10": -2.8, "r²SCAN": -4.2, "PBEsol": -2.5, "LDA": -0.8, "HSE06": -4.6}, "d32_pm_per_V": {"r²SCAN+rVV10": -3.9, "r²SCAN": -3.7, "PBEsol": -3.8, "LDA": -3.7, "HSE06": -3.1}, "d15_pm_per_V": {"r²SCAN+rVV10": -3.4, "r²SCAN": -4.4, "PBEsol": -3.6, "LDA": -2.3, "HSE06": -4.8}, "d24_pm_per_V": {"r²SCAN+rVV10": 8.8, "r²SCAN": 9.1, "PBEsol": 10.0, "LDA": 9.4, "HSE06": 7.7}, "d33f_pm_per_V": {"r²SCAN+rVV10": -4.16, "r²SCAN": -3.53, "PBEsol": -4.04, "LDA": -4.65, "HSE06": -3.14}, "C11_C22_C33_GPa": {"r²SCAN+rVV10": [356, 362, 360], "r²SCAN": [335, 363, 364], "PBEsol": [347, 350, 347], "LDA": [382, 366, 357], "HSE06": [333, 379, 377]}, "C23_C13_C12_GPa": {"r²SCAN+rVV10": [119, 101, 133], "r²SCAN": [119, 94, 123], "PBEsol": [117, 103, 133], "LDA": [123, 118, 152], "HSE06": [123, 92, 122]}, "C44_C55_C66_GPa": {"r²SCAN+rVV10": [83, 83, 116], "r²SCAN": [81, 77, 110], "PBEsol": [78, 79, 110], "LDA": [82, 88, 119], "HSE06": [84, 75, 111]}, "Hill_bulk_and_shear_moduli_GPa": {"r²SCAN+rVV10": [198, 103], "r²SCAN": [192, 100], "PBEsol": [194, 98], "LDA": [210, 104], "HSE06": [195, 102]}, "gap_eV": {"r²SCAN+rVV10": 2.92, "r²SCAN": 2.92, "PBEsol": 2.53, "LDA": 2.5, "HSE06": 3.61}, "lattice_constants_A": {"r²SCAN+rVV10": [5.282, 5.052, 5.092], "r²SCAN": [5.298, 5.065, 5.107], "PBEsol": [5.267, 5.043, 5.081], "LDA": [5.223, 5.008, 5.041], "HSE06": [5.28, 5.051, 5.093]}, "what_explains_them_in_r²SCAN+rVV10": {"volume_per_cation_site_A3": 33.97, "density_g_per_cm3": 6.04, "by_element": {"Sn": {"coordination": 5.4, "bond_A": 2.285, "bader_charge_e": 1.47, "mean_born_charge_e": 3.47, "shift_against_O_pm_per_MV_per_cm": 0.67, "shift_against_O_pm_per_percent_of_strain": -2.36}, "Zr": {"coordination": 6.7, "bond_A": 2.143, "bader_charge_e": 2.69, "mean_born_charge_e": 5.38, "shift_against_O_pm_per_MV_per_cm": 0.94, "shift_against_O_pm_per_percent_of_strain": -1.12}, "O": {"coordination": 3.4, "bond_A": 2.144, "bader_charge_e": -1.35, "mean_born_charge_e": -2.7}}, "largest_shear_stress_that_the_held_shape_leaves_GPa": 0.5, "anions'_mean_polar_shift_A": 0.281, "vacancies'_and_guest_anions'_sites": [{"what": "anion vacancy", "bonded_sites": ["Sn", "Zr", "Zr"], "nearest_dopant_A": 2.0}], "effective_polar_frequency_per_cm": 302, "ions'_part_of_the_permittivity_33": {"linear": 22.9, "between fields of ±1 MV/cm": 22.9}, "with_the_ions_clamped": {"e33_C_per_m2": 0.67, "C33_GPa": 412}, "ions'_part_of_e33_C_per_m2": {"linear": -2.17, "between strains of ±0.5%": -2.17}}}, "tetragonal (P4₂/nmc)": {"mean_static_permittivity": {"r²SCAN+rVV10": 47.3, "r²SCAN": 54.3, "PBEsol": 50.4, "LDA": 39.6, "HSE06": 51.8}, "static_permittivity's_principal_values": {"r²SCAN+rVV10": [19.1, 60.9, 61.8], "r²SCAN": [19.0, 71.8, 72.2], "PBEsol": [20.6, 64.8, 65.7], "LDA": [21.5, 47.9, 49.4], "HSE06": [19.2, 67.5, 68.7]}, "mean_optical_permittivity": {"r²SCAN+rVV10": 5.18, "r²SCAN": 5.15, "PBEsol": 5.68, "LDA": 5.69, "HSE06": 4.81}, "Hill_bulk_and_shear_moduli_GPa": {"r²SCAN+rVV10": [186, 68]}, "gap_eV": {"r²SCAN+rVV10": 3.17, "r²SCAN": 3.2, "PBEsol": 2.74, "LDA": 2.65, "HSE06": 3.96}, "lattice_constants_A": {"r²SCAN+rVV10": [5.207, 5.084, 5.084], "r²SCAN": [5.233, 5.095, 5.095], "PBEsol": [5.183, 5.073, 5.073], "LDA": [5.113, 5.035, 5.035], "HSE06": [5.21, 5.078, 5.078]}, "share_of_Hf_and_Zr_with_eight_bonds_of_those_that_vacancies_allow": {"r²SCAN+rVV10": 1.0, "r²SCAN": 1.0, "PBEsol": 1.0, "LDA": 1.0, "HSE06": 1.0}, "what_explains_them_in_r²SCAN+rVV10": {"volume_per_cation_site_A3": 33.64, "density_g_per_cm3": 6.099, "by_element": {"Sn": {"coordination": 4.0, "bond_A": 2.173, "bader_charge_e": 1.44, "mean_born_charge_e": 3.19, "shift_against_O_pm_per_MV_per_cm": 1.58}, "Zr": {"coordination": 6.6, "bond_A": 2.15, "bader_charge_e": 2.69, "mean_born_charge_e": 5.46, "shift_against_O_pm_per_MV_per_cm": 2.27}, "O": {"coordination": 3.3, "bond_A": 2.151, "bader_charge_e": -1.35, "mean_born_charge_e": -2.74}}, "largest_shear_stress_that_the_held_shape_leaves_GPa": 0.4, "anions'_mean_tetragonal_shift_along_a_b_c_A": [0.27, 0.03, 0.03], "vacancies'_and_guest_anions'_sites": [{"what": "anion vacancy", "bonded_sites": ["Sn", "Zr", "Zr", "Zr"], "nearest_dopant_A": 2.1}], "effective_polar_frequency_per_cm": 212, "ions'_part_of_the_permittivity_33": {"linear": 56.0, "between fields of ±1 MV/cm": 56.0}}}, "monoclinic (P2₁/c)": {"mean_static_permittivity": {"r²SCAN+rVV10": 20.6, "r²SCAN": 20.9, "PBEsol": 21.5, "LDA": 20.3, "HSE06": 20.0}, "static_permittivity's_principal_values": {"r²SCAN+rVV10": [17.0, 21.6, 23.1], "r²SCAN": [17.3, 21.9, 23.4], "PBEsol": [17.7, 22.5, 24.2], "LDA": [16.8, 21.2, 23.0], "HSE06": [16.9, 20.8, 22.4]}, "mean_optical_permittivity": {"r²SCAN+rVV10": 5.02, "r²SCAN": 4.97, "PBEsol": 5.45, "LDA": 5.44, "HSE06": 4.62}, "Hill_bulk_and_shear_moduli_GPa": {"r²SCAN+rVV10": [155, 89]}, "gap_eV": {"r²SCAN+rVV10": 2.74, "r²SCAN": 2.7, "PBEsol": 2.32, "LDA": 2.32, "HSE06": 3.39}, "lattice_constants_A": {"r²SCAN+rVV10": [5.281, 5.111, 5.242], "r²SCAN": [5.324, 5.139, 5.237], "PBEsol": [5.29, 5.115, 5.223], "LDA": [5.232, 5.07, 5.193], "HSE06": [5.323, 5.139, 5.206]}, "what_explains_them_in_r²SCAN+rVV10": {"angles_deg": [90.0, 90.0, 98.8], "volume_per_cation_site_A3": 34.95, "density_g_per_cm3": 5.871, "by_element": {"Sn": {"coordination": 5.2, "bond_A": 2.267, "bader_charge_e": 1.49, "mean_born_charge_e": 3.44, "shift_against_O_pm_per_MV_per_cm": 1.16}, "Zr": {"coordination": 6.7, "bond_A": 2.14, "bader_charge_e": 2.68, "mean_born_charge_e": 5.32, "shift_against_O_pm_per_MV_per_cm": 0.58}, "O": {"coordination": 3.4, "bond_A": 2.142, "bader_charge_e": -1.34, "mean_born_charge_e": -2.67}}, "vacancies'_and_guest_anions'_sites": [{"what": "anion vacancy", "bonded_sites": ["Sn", "Zr", "Zr"], "nearest_dopant_A": 2.1}], "effective_polar_frequency_per_cm": 342, "ions'_part_of_the_permittivity_33": {"linear": 16.5, "between fields of ±1 MV/cm": 16.5}}}}, "changes": {"from": "ZrO2 with Sn on 3.12% of the cation sites, stress-free", "the polar phase's mean static permittivity": {"r²SCAN+rVV10": 0.6, "r²SCAN": 0.5, "PBEsol": 0.6, "LDA": 0.8, "HSE06": 0.6, "methods_agree_on_the_sign": "yes"}, "the polar phase's e33, in C/m²": {"r²SCAN+rVV10": 0.33, "r²SCAN": 0.43, "PBEsol": 0.29, "LDA": 0.19, "HSE06": 0.46, "methods_agree_on_the_sign": "yes"}, "the polar phase's d33 with its plane clamped, in pm/V": {"r²SCAN+rVV10": 0.79, "r²SCAN": 1.12, "PBEsol": 0.69, "LDA": 0.38, "HSE06": 1.14, "methods_agree_on_the_sign": "yes"}, "the tetragonal phase's mean static permittivity": {"r²SCAN+rVV10": -3.5, "r²SCAN": -4.6, "PBEsol": -7.0, "LDA": -2.8, "HSE06": -3.3, "methods_agree_on_the_sign": "yes"}, "the monoclinic phase's mean static permittivity": {"r²SCAN+rVV10": 0.9, "r²SCAN": 0.9, "PBEsol": 1.0, "LDA": 0.9, "HSE06": 0.7, "methods_agree_on_the_sign": "yes"}}, "r²SCAN+rVV10_structure_of_the_polar_phase": {"cell_A": [[10.563, 0.0, 0.0], [0.0, 10.105, 0.0], [0.0, 0.0, 10.185]], "fractional_positions": {"Sn": "0.9925 0.0165 0.9990", "Zr": "0.9822 0.9893 0.5020; 0.0138 0.7614 0.7559; 0.0157 0.7581 0.2486; 0.9839 0.4866 0.9990; 0.9841 0.4954 0.5004; 0.0151 0.2607 0.7445; 0.0102 0.2604 0.2611; 0.7651 0.9907 0.7507; 0.7662 0.9892 0.2490; 0.7396 0.7607 0.0013; 0.7335 0.7587 0.5011; 0.7648 0.4913 0.7498; 0.7649 0.4916 0.2496; 0.7313 0.2578 0.9990; 0.7320 0.2563 0.4992; 0.4852 0.9893 0.0003; 0.4829 0.9890 0.5003; 0.5161 0.7578 0.7511; 0.5158 0.7566 0.2504; 0.4871 0.4925 0.0005; 0.4835 0.4911 0.4983; 0.5154 0.2577 0.7479; 0.5144 0.2567 0.2500; 0.2643 0.9879 0.7528; 0.2645 0.9873 0.2522; 0.2364 0.7559 0.0009; 0.2317 0.7577 0.5020; 0.2648 0.4937 0.7476; 0.2629 0.4888 0.2471; 0.2453 0.2574 0.9902; 0.2347 0.2559 0.4982", "O": "0.8679 0.8603 0.8766; 0.8818 0.8536 0.6263; 0.8653 0.8543 0.3762; 0.8866 0.8548 0.1255; 0.9327 0.5895 0.8221; 0.8153 0.5898 0.5695; 0.9325 0.5880 0.3199; 0.8167 0.5872 0.0696; 0.8651 0.3531 0.8736; 0.8836 0.3573 0.6229; 0.8646 0.3547 0.3750; 0.8863 0.3496 0.1242; 0.9320 0.0918 0.8041; 0.8128 0.0874 0.5653; 0.9325 0.0883 0.3187; 0.8055 0.0904 0.0683; 0.6164 0.8939 0.8760; 0.6321 0.8936 0.6252; 0.6149 0.8924 0.3749; 0.6355 0.8917 0.1252; 0.6850 0.6607 0.8189; 0.5652 0.6588 0.5694; 0.6828 0.6575 0.3206; 0.5681 0.6589 0.0698; 0.6148 0.3945 0.8730; 0.6337 0.3929 0.6238; 0.6144 0.3926 0.3741; 0.6347 0.3927 0.1244; 0.6807 0.1593 0.8180; 0.5640 0.1587 0.5686; 0.6821 0.1586 0.3182; 0.5598 0.1603 0.0684; 0.3679 0.8542 0.8759; 0.3823 0.8551 0.6265; 0.3652 0.8523 0.3760; 0.3892 0.8560 0.1250; 0.4331 0.5904 0.8202; 0.3166 0.5902 0.5701; 0.4317 0.5867 0.3167; 0.3162 0.5854 0.0696; 0.3674 0.3571 0.8714; 0.3839 0.3550 0.6221; 0.3628 0.3546 0.3716; 0.3862 0.3545 0.1216; 0.4297 0.0920 0.8225; 0.3141 0.0880 0.5693; 0.4319 0.0887 0.3201; 0.3060 0.0863 0.0683; 0.1188 0.8922 0.8794; 0.1310 0.8948 0.6278; 0.1144 0.8922 0.3783; 0.1467 0.8737 0.1354; 0.1823 0.6592 0.8197; 0.0653 0.6598 0.5743; 0.1823 0.6531 0.3265; 0.0708 0.6456 0.0754; 0.1172 0.3931 0.8735; 0.1353 0.3937 0.6223; 0.1138 0.3937 0.3740; 0.1332 0.3653 0.1219; 0.1817 0.1593 0.8175; 0.0639 0.1622 0.5625; 0.1793 0.1570 0.3152"}}, "run_times": ["one phase's search with PET-MAD, and its r²SCAN+rVV10 relaxations in our DFT code, 6 runs (96 atoms): 165 to 406 s each on 8 vCPUs (AMD EPYC).", "r²SCAN+rVV10 single points in our DFT code with a vacancy on each distinct site, and relaxations with steps from PET-MAD, 3 runs (95 atoms): 1,472 to 2,344 s each on 8 vCPUs (AMD EPYC).", "r²SCAN+rVV10 relaxations and responses to fields and strains, for 3 phases, in our DFT code (95 atoms): 3,214 s on 16 vCPUs (AMD EPYC).", "the phases relaxed again in r²SCAN, in our DFT code, with steps from PET-MAD (95 atoms): 270 s on 8 vCPUs (AMD EPYC).", "r²SCAN relaxations and responses to fields and strains, for 3 phases, in our DFT code (95 atoms): 1,773 s on 16 vCPUs (AMD EPYC).", "the phases relaxed again in PBEsol, in our DFT code, with steps from PET-MAD (95 atoms): 150 s on 8 vCPUs (AMD EPYC).", "PBEsol relaxations and responses to fields and strains, for 3 phases, in our DFT code (95 atoms): 1,149 s on 16 vCPUs (AMD EPYC).", "the phases relaxed again in LDA, in our DFT code, with steps from PET-MAD (95 atoms): 187 s on 8 vCPUs (AMD EPYC).", "LDA relaxations and responses to fields and strains, for 3 phases, in our DFT code (95 atoms): 1,278 s on 16 vCPUs (AMD EPYC).", "HSE06 relaxations and responses to fields and strains, for 3 phases, in our DFT code (95 atoms): 357 s on one H200."]}